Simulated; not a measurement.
{"material": "amorphous Ge₄₃Te₃₃Se₂₄", "family": "selector and phase-change alloys", "design": {"base": "Ge", "second": "Te", "second_percent": 33, "third": "Se", "third_percent": 24, "fourth": null, "fourth_percent": 0}, "nominal_atomic_percent": {"Ge": 43.0, "Se": 24.0, "Te": 33.0}, "method": "One cell of this glass, which learned potentials quenched from the melt and DFT then relaxed. One cell's values scatter about the glass's. The melts were cooled under a load, which was chosen to bring six trial glasses near their measured densities. So fast a quench leaves more disorder than a real glass has, and the composition may really crystallise or unmix. VASP then calculated the cells in r²SCAN+rVV10 at one k-point, without spin. A cell counts as relaxed if no force is over 0.15 eV/Å. A learned potential proposes how the ions follow a strain or a field, and directions in which it slides are pinned. That can leave one cell's modulus a fifth too high. The moduli are Voigt's averages, an upper bound. Neighbours are counted within 0.4 Å of the sum of their covalent radii but not across four-membered rings, and their means are over the atoms. The mean bond length averages each kind of bond's median. The formation energy is from the elements' crystals and molecules, whose runs had their own cutoff and k-meshes, with no correction. The electrons' responses are plain r²SCAN's. The spectrum is of independent electrons on a finer mesh, with the empty bands raised by HSE06's shift. Tauc's line is fitted where α is 100,000 to 400,000 per cm. The index is at 1550 nm, from that spectrum alone. The index leaves out the defects' absorption, below the Tauc gap or under 0.25 eV in r²SCAN. A nearly gapless cell's index can be a fifth from the others'.", "check_against_measurements": {"summary": "Against measurements on chalcogenide films and glasses, this method's mean error, and its root-mean-square error in a change, were: density 3% low and 4% (32 cases, and 1 with no value); Young's modulus 14% low and 20% (32 cases); index 7% high and 11% (18 cases); dielectric constant κ 4% high and 24% (8 cases, and 2 with no value); Tauc gap 22% low and 29% (27 cases). Over amorphous materials of all sorts, they were 1% high and 2% for 50 bond lengths, and 1% high and 13% for 53 coordination numbers. Between like materials the Tauc gap did no better than predicting no change. There were too few cases to judge dielectric constant κ. No formation energy or thermal conductivity was compared.", "properties": {"density": {"bar": "met", "least_change_taken_as_resolved": "10%"}, "Young's modulus": {"bar": "missed, with an error in a change of 20%, against a bar of 13% and 44% for predicting no change", "least_change_taken_as_resolved": "22%"}, "refractive index": {"bar": "missed, with an error in a change of 11%, against a bar of 3.5% and 22% for predicting no change", "least_change_taken_as_resolved": "13%"}, "mean bond length": {"bar": "missed, with an error in a change of 2.7% among films, against a bar of 2% and 22% for predicting no change", "least_change_taken_as_resolved": "4%"}, "mean coordination number": {"bar": "missed, with an error in a change of 13% (15% among films), against a bar of 10% and 69% for predicting no change", "least_change_taken_as_resolved": "17%"}}, "failed": {"Tauc gap, between like materials": "an error in a change of 29%, against a bar of 9% and 24% for predicting no change"}}, "atoms_in_the_cell": {"Ge": 43, "Se": 24, "Te": 33}, "density_g_per_cm3": 5.187, "youngs_modulus_gpa": 26.82, "mean_coordination": 2.86, "mean_bond_length_angstrom": 2.616, "formation_energy_ev_per_atom": -0.031, "refractive_index": 4.011, "tauc_gap_ev": 0.474, "bulk_modulus_gpa": 19.379, "shear_modulus_gpa": 10.564, "hse06_gap_between_levels_at_gamma_ev": 0.328, "failures": ["It gave no response to a field. Its gap in r²SCAN is under 0.25 eV, which is too narrow for a finite field."], "structure_from_the_learned_potential": {"cubic_cell_side_angstrom": 14.379, "positions_angstrom": {"Ge": [[14.357, 2.04, 11.902], [5.186, 11.468, 5.921], [13.037, 4.217, 6.668], [12.509, 11.327, 7.741], [11.017, 10.81, 11.505], [10.595, 6.382, 2.185], [13.78, 9.342, 9.46], [4.157, 0.448, 5.794], [10.152, 4.574, 13.311], [6.658, 4.461, 6.289], [1.885, 1.994, 8.757], [11.005, 9.051, 0.219], [2.168, 2.637, 0.904], [11.0, 13.538, 4.128], [7.03, 14.099, 2.758], [12.368, 5.063, 10.986], [12.085, 13.444, 6.381], [2.868, 13.527, 0.356], [1.962, 5.141, 12.798], [2.977, 8.139, 10.916], [9.615, 7.642, 11.468], [13.869, 6.846, 9.921], [12.596, 1.192, 10.218], [8.715, 11.279, 0.697], [9.757, 13.222, 9.04], [4.593, 10.553, 2.263], [8.123, 4.431, 10.498], [3.404, 7.21, 1.307], [10.436, 5.298, 6.044], [4.474, 3.356, 5.705], [5.332, 2.73, 8.953], [2.398, 9.513, 13.204], [11.206, 9.552, 4.001], [14.053, 0.929, 3.629], [7.49, 1.835, 13.163], [0.881, 12.902, 11.629], [1.023, 5.644, 4.323], [9.887, 2.111, 1.808], [5.109, 7.894, 7.958], [4.19, 3.696, 1.942], [4.372, 0.689, 11.836], [13.186, 3.196, 2.831], [8.589, 9.208, 8.64]], "Se": [[8.19, 6.1, 12.569], [11.679, 7.767, 12.744], [13.932, 4.226, 12.921], [11.085, 11.38, 14.044], [0.777, 3.578, 5.605], [5.178, 12.723, 1.493], [9.971, 11.177, 7.695], [0.567, 4.569, 2.049], [7.456, 2.834, 7.885], [8.781, 8.727, 0.835], [10.828, 13.224, 11.125], [1.385, 7.325, 14.088], [10.644, 0.563, 7.652], [4.404, 1.197, 14.258], [8.462, 4.439, 4.739], [11.941, 5.043, 3.892], [9.445, 2.639, 11.772], [5.179, 7.364, 10.267], [6.959, 6.809, 6.948], [1.81, 6.04, 10.395], [3.7, 4.167, 7.99], [12.008, 2.622, 0.843], [2.273, 2.366, 11.211], [14.008, 0.458, 5.982]], "Te": [[4.159, 0.39, 8.577], [13.241, 10.249, 5.412], [2.181, 0.782, 2.914], [5.807, 10.437, 8.255], [0.248, 13.917, 9.304], [6.079, 2.258, 3.137], [2.722, 7.727, 6.888], [8.997, 0.113, 0.459], [4.978, 9.12, 0.118], [2.165, 10.138, 3.087], [12.718, 8.541, 2.084], [6.653, 13.62, 5.727], [3.395, 12.429, 11.941], [5.112, 5.391, 0.227], [8.306, 9.909, 11.337], [13.616, 3.457, 9.151], [5.637, 3.547, 11.373], [6.984, 13.702, 12.028], [2.062, 9.652, 8.824], [2.779, 12.344, 5.985], [13.662, 6.796, 7.241], [5.927, 9.592, 4.247], [10.572, 7.119, 9.149], [9.751, 1.46, 4.337], [8.495, 4.181, 1.119], [0.086, 14.366, 13.639], [14.173, 10.509, 11.895], [12.799, 13.447, 2.328], [3.79, 5.395, 4.074], [9.418, 11.532, 3.474], [1.028, 11.058, 0.824], [7.225, 13.701, 9.261], [9.54, 7.554, 4.481]]}}, "structure_relaxed_by_dft": {"cubic_cell_side_angstrom": 14.349, "positions_angstrom": {"Ge": [[0.033, 2.064, 11.756], [5.366, 11.341, 5.811], [13.049, 4.182, 6.553], [12.854, 11.484, 7.849], [10.944, 10.803, 11.566], [10.157, 6.583, 2.82], [13.566, 9.293, 9.462], [4.442, 0.424, 5.653], [10.176, 4.489, 13.326], [6.424, 4.574, 6.08], [2.006, 2.162, 8.617], [10.893, 8.907, 0.334], [2.188, 2.788, 0.803], [11.043, 13.527, 4.23], [7.002, 14.005, 2.749], [12.283, 4.932, 10.953], [12.178, 13.517, 6.441], [2.818, 13.564, 0.287], [1.931, 5.146, 12.805], [2.853, 8.255, 10.962], [9.579, 7.584, 11.434], [13.687, 6.801, 9.901], [12.555, 1.132, 10.103], [8.584, 11.144, 0.934], [9.838, 13.202, 9.098], [4.668, 10.5, 2.204], [8.311, 4.248, 10.411], [3.547, 7.25, 1.22], [10.056, 3.965, 5.647], [4.156, 3.471, 5.557], [5.407, 2.672, 8.756], [2.197, 9.535, 13.24], [11.493, 9.602, 4.315], [14.014, 1.042, 3.57], [7.521, 1.795, 13.188], [0.867, 12.812, 11.587], [0.941, 5.784, 4.246], [9.785, 2.098, 1.777], [4.968, 7.909, 8.006], [4.209, 3.83, 1.929], [4.394, 0.675, 11.705], [13.093, 3.246, 2.716], [8.682, 9.197, 8.524]], "Se": [[8.147, 5.951, 12.388], [11.616, 7.69, 12.794], [13.861, 4.222, 12.881], [10.923, 11.247, 14.185], [0.888, 3.68, 5.518], [5.038, 12.779, 1.627], [10.286, 11.156, 7.813], [0.461, 4.697, 1.968], [7.421, 2.825, 7.477], [8.664, 8.57, 0.963], [10.872, 13.248, 11.237], [1.378, 7.316, 14.188], [10.737, 0.66, 7.778], [4.269, 1.264, 14.142], [8.116, 4.939, 4.373], [11.777, 4.868, 3.992], [9.558, 2.489, 11.813], [5.045, 7.479, 10.376], [6.812, 6.83, 6.994], [1.718, 6.136, 10.466], [3.737, 4.228, 7.984], [11.913, 2.537, 0.749], [2.348, 2.499, 11.112], [14.015, 0.648, 5.933]], "Te": [[4.169, 0.346, 8.486], [13.65, 10.465, 5.457], [2.138, 0.883, 2.752], [5.706, 10.407, 8.236], [0.351, 13.947, 9.287], [5.972, 2.181, 3.152], [2.6, 7.738, 6.909], [8.916, 0.007, 0.511], [4.937, 9.241, 14.266], [2.275, 9.7, 2.982], [12.543, 8.222, 2.241], [6.926, 13.448, 5.848], [3.38, 12.292, 11.906], [5.169, 5.373, 0.049], [8.266, 9.851, 11.244], [13.624, 3.416, 9.09], [5.781, 3.437, 11.206], [6.967, 13.578, 12.08], [1.919, 9.691, 8.884], [3.023, 12.363, 5.516], [13.553, 6.769, 7.203], [6.13, 9.479, 4.093], [10.475, 7.057, 9.1], [9.575, 1.473, 4.334], [8.359, 4.107, 1.006], [0.133, 0.042, 13.579], [14.08, 10.431, 11.926], [12.736, 13.479, 2.322], [3.7, 5.713, 3.937], [9.505, 11.421, 3.718], [1.007, 11.062, 1.014], [7.272, 13.613, 9.279], [9.913, 7.786, 5.285]]}}, "run_times": ["melt and quench on a learned NEP in LAMMPS, and an anneal on PET-MAD-S 1.6, 6 runs (100 atoms): 943 to 1,061 s each on 4 vCPUs (AMD EPYC).", "r²SCAN+rVV10 relaxation in VASP, 6 runs (100 atoms): 736 to 1,745 s each on 16 vCPUs (AMD EPYC, Intel Xeon).", "r²SCAN response to a field in VASP, 2 runs (100 atoms): 1,651 to 2,899 s each on 16 vCPUs (AMD EPYC).", "r²SCAN+rVV10 force constants in VASP, 2 runs (100 atoms): 576 to 653 s each on 16 vCPUs (AMD EPYC, Intel Xeon).", "r²SCAN+rVV10 elastic constants in VASP, 6 runs (100 atoms): 733 to 986 s each on 16 vCPUs (AMD EPYC, Intel Xeon).", "HSE06 levels in VASP, 4 runs (100 atoms): 158 to 275 s each on 16 vCPUs (AMD EPYC, Intel Xeon).", "r²SCAN optical spectrum in VASP, 4 runs (100 atoms): 561 to 735 s each on 16 vCPUs (AMD EPYC).", "r²SCAN response to a field in VASP, with no result, 2 runs: 56 to 133 s each on 16 vCPUs (AMD EPYC, Intel Xeon)."]}